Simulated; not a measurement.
{"formula": "Pd5Pt2Au5", "space_group": "C2/m", "property": "plasma frequency and Fermi velocity", "method": {"name": "r²SCAN", "program": "The DFT code and BoltzTraP2 26.3.1", "known_error": "In our tests on 28 metals, its plasma frequencies missed the measured ones by 13% in the median and were mostly too high, most of all in the magnets Fe and FeSn, at 1.7 and 2.6 times the measured."}, "notes": ["BoltzTraP2 interpolated the bands from 6282 irreducible k-points. The sums over the Fermi surface are at 300 K, without spin–orbit coupling. The plasma frequency is Drude's, unscreened. All electrons are taken to have one mean free path λ, which isn't calculated. Correlations that make electrons heavier are left out."], "values": {"plasma_frequency_eV": 5.13, "rms_fermi_velocity_1e5_m_per_s": 4.24, "resistivity_times_mean_free_path_1e-16_ohm_m2": 9.91, "lowest_plasma_frequency_eV": 4.63, "highest_plasma_frequency_eV": 5.52, "resistivity_times_mean_free_path_along_best_axis_1e-16_ohm_m2": 8.54, "resistivity_times_mean_free_path_along_worst_axis_1e-16_ohm_m2": 11.8}, "structure": {"cell": {"a": 12.001, "b": 3.942, "c": 9.064, "beta": 116.35}, "sites": [["Pd", "2a", 0, 0, 0], ["Pd", "4i", 0.0845, 0, 0.7525], ["Pd", "4i", 0.1667, 0, 0.499], ["Pt", "4i", 0.3314, 0, 0.001], ["Au", "2d", 0, 0.5, 0.5], ["Au", "4i", 0.2505, 0, 0.2507], ["Au", "4i", 0.4184, 0, 0.7518]], "relaxed_in": "r²SCAN", "starting_structure": "a calculated one from the Alexandria database"}, "ground_state": {"method": "r²SCAN", "program": "dft", "energy_above_hull_meV_per_atom": 41, "magnetic_order": "none"}, "notes_on_the_results": {"notes": ["The plasma frequency is 5.52 eV along b, 5.19 at 8° from a and 4.63 at 8° from the normal to the ab plane, with a root mean square of 5.13. On their own k-mesh, these sums have 0.90 states per eV and atom at the Fermi level.", "The resistivity times λ is 8.54 × 10⁻¹⁶ Ω m² along b, 9.87 at 2° from a and 11.8 at 2° from the normal to the ab plane, with a harmonic mean of 9.91."]}, "run_times": {"this_property": ["r²SCAN single point with band energies, 18 runs (12 atoms, 240 k-points): from 19 s (bands at 320 k-points) to 83 s (bands at 785 k-points) on 16 vCPUs, summing to 11 min.", "BoltzTraP2, band interpolation and Boltzmann transport, 4 runs (12 atoms, 12 bands): from 10 s (111 irreducible k-points) to 33 s (2,235 irreducible k-points) on 4 vCPUs (AMD EPYC), summing to 74 s.", "BoltzTraP2, band interpolation and Boltzmann transport (12 atoms, 12 bands, 6,282 irreducible k-points): 1.7 min on 32 vCPUs (Intel Xeon).", "Together these used 4.0 vCPU-hours."]}}